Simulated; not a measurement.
{"material": "amorphous P₀.₇Ti₀.₃O₂.₃₅ on 4H-SiC", "family": "amorphous insulators on GaN and silicon carbide", "design": {"channel": "4H-SiC", "host": "P", "guest": "Ti", "share": 0.3, "nitrogen": 0}, "what": "one periodic stack of amorphous P₀.₇Ti₀.₃O₂.₃₅ and 4H-SiC(0001), with two interfaces", "formula": "Ti9C120H24O85P22Si120", "method": "Quenched from the melt with the learned potential PET-MAD, and partly relaxed in r²SCAN with the channel's inner planes held. The barriers use this stack's line-up, HSE06 edges for the channel, and dielectric-dependent PBE0 edges for the vibrating glass. The channel is two mirrored halves, whose backs are capped with hydrogen and face each other across a gap.", "check_against_measurements": {"summary": "Barriers for holes were compared with 18 photoemission values from three groups, mostly of simple oxides on GaN. A change of insulator within one group's values was 0.63 eV off, against 1.03 eV for predicting no change, but among the metal oxides alone it was hardly better than predicting no change. Barriers for electrons failed the same check (1.6 eV off, no better than no change), and oxynitrides, the interface's own dipole and the other properties are unchecked.", "properties": {"barrier for holes": {"bar": "missed, with an error in a change of 0.63 eV, where 0.5 was allowed and predicting no change gives 1.03", "least_change_taken_as_resolved": "0.65 eV"}}, "failed": {"barrier for electrons": "an error in a change of 1.63 eV, against a bar of 0.50 and 1.60 for predicting no change"}}, "known_limit": "Against 12 measured cases on GaN and SiC, ten of this method's conduction edges were within about 0.8 eV, as often high as low. MgO's was about 3 eV too low, and that of an oxide of Al and Ti 1.5 eV too high. So a change in the barrier for electrons between insulators was no better than predicting none.", "caveats": ["By our own rule, a cell is partly crystallised if its cations' strongest Bragg peak is over half a perfect crystal's. Glassy ones have 0.15 to 0.4 of it, and some lie between.", "The hybrid's gaps of these glasses can miss those of real films by about 2 eV either way. Silica's is 9.9 eV against a measured 8.9 (Afanas'ev and Stesmans, 2000), and MgO's barriers on GaN are 2.3 eV for holes and 0.1 for electrons, against a measured 1.2 and 2.8 (Supardan and colleagues, 2019)."], "quench_ps": 13.8, "partly_crystallised": false, "strongest_bragg_peak_of_the_cations": 0.207, "barriers_ev": {"electrons": 1.491, "holes": 1.557}, "r2scan_gap_at_one_k_point_ev": 2.259, "largest_force_left_ev_angstrom": 0.211, "structure_from_learned_potential": {"lattice_angstrom": [[9.228, 5.328, 0.0], [-9.228, 5.328, 0.0], [0.0, 0.0, 47.019]], "sites_fractional": [["Si", 0.0031, 0.5025, 0.5817], ["Si", 0.166, 0.8429, 0.583], ["Si", 0.9976, 0.0009, 0.5818], ["Si", 0.1664, 0.3332, 0.5826], ["Si", 0.3394, 0.6717, 0.5835], ["Si", 0.3298, 0.1687, 0.583], ["Si", 0.5073, 0.5017, 0.585], ["Si", 0.6656, 0.8379, 0.5825], ["Si", 0.4963, 0.0068, 0.5816], ["Si", 0.6632, 0.3367, 0.5814], ["Si", 0.8358, 0.6683, 0.5826], ["Si", 0.8344, 0.1806, 0.5838], ["C", 0.1711, 0.6727, 0.5715], ["C", 0.3326, 0.0046, 0.5685], ["C", 0.1644, 0.1679, 0.5688], ["C", 0.3372, 0.5029, 0.5716], ["C", 0.5001, 0.8386, 0.5697], ["C", 0.4967, 0.335, 0.5691], ["C", 0.6684, 0.6715, 0.5702], ["C", 0.8311, 0.0073, 0.5713], ["C", 0.6658, 0.17, 0.5695], ["C", 0.8352, 0.5016, 0.5689], ["C", 0.9974, 0.8342, 0.5686], ["C", 0.0021, 0.3364, 0.5688], ["Si", 0.1677, 0.6679, 0.5298], ["Si", 0.3331, 0.0011, 0.5289], ["Si", 0.1665, 0.1669, 0.5291], ["Si", 0.3343, 0.5003, 0.53], ["Si", 0.4997, 0.834, 0.5291], ["Si", 0.4989, 0.3336, 0.5293], ["Si", 0.6669, 0.6674, 0.5296], ["Si", 0.8328, 0.0015, 0.5297], ["Si", 0.6666, 0.1672, 0.5292], ["Si", 0.8337, 0.5004, 0.529], ["Si", 0.9994, 0.8333, 0.529], ["Si", 0.0, 0.3332, 0.5289], ["C", 0.1667, 0.5, 0.516], ["C", 0.3333, 0.8333, 0.516], ["C", 0.1667, 1.0, 0.516], ["C", 0.3333, 0.3333, 0.516], ["C", 0.5, 0.6667, 0.516], ["C", 0.5, 0.1667, 0.516], ["C", 0.6667, 0.5, 0.516], ["C", 0.8333, 0.8333, 0.516], ["C", 0.6667, 1.0, 0.516], ["C", 0.8333, 0.3333, 0.516], ["C", 0.0, 0.6667, 0.516], ["C", 0.0, 0.1667, 0.516], ["Si", 0.1667, 0.5, 0.4757], ["Si", 0.3333, 0.8333, 0.4757], ["Si", 0.1667, 1.0, 0.4757], ["Si", 0.3333, 0.3333, 0.4757], ["Si", 0.5, 0.6667, 0.4757], ["Si", 0.5, 0.1667, 0.4757], ["Si", 0.6667, 0.5, 0.4757], ["Si", 0.8333, 0.8333, 0.4757], ["Si", 0.6667, 1.0, 0.4757], ["Si", 0.8333, 0.3333, 0.4757], ["Si", 0.0, 0.6667, 0.4757], ["Si", 0.0, 0.1667, 0.4757], ["C", 0.1667, 0.6667, 0.4623], ["C", 0.3333, 0.0, 0.4623], ["C", 0.1667, 0.1667, 0.4623], ["C", 0.3333, 0.5, 0.4623], ["C", 0.5, 0.8333, 0.4623], ["C", 0.5, 0.3333, 0.4623], ["C", 0.6667, 0.6667, 0.4623], ["C", 0.8333, 0.0, 0.4623], ["C", 0.6667, 0.1667, 0.4623], ["C", 0.8333, 0.5, 0.4623], ["C", 0.0, 0.8333, 0.4623], ["C", 0.0, 0.3333, 0.4623], ["Si", 0.1667, 0.6667, 0.4222], ["Si", 0.3333, 0.0, 0.4222], ["Si", 0.1667, 0.1667, 0.4222], ["Si", 0.3333, 0.5, 0.4222], ["Si", 0.5, 0.8333, 0.4222], ["Si", 0.5, 0.3333, 0.4222], ["Si", 0.6667, 0.6667, 0.4222], ["Si", 0.8333, 0.0, 0.4222], ["Si", 0.6667, 0.1667, 0.4222], ["Si", 0.8333, 0.5, 0.4222], ["Si", 0.0, 0.8333, 0.4222], ["Si", 0.0, 0.3333, 0.4222], ["C", 1.0, 0.5, 0.4089], ["C", 0.1667, 0.8333, 0.4089], ["C", 0.0, 0.0, 0.4089], ["C", 0.1667, 0.3333, 0.4089], ["C", 0.3333, 0.6667, 0.4089], ["C", 0.3333, 0.1667, 0.4089], ["C", 0.5, 0.5, 0.4089], ["C", 0.6667, 0.8333, 0.4089], ["C", 0.5, 1.0, 0.4089], ["C", 0.6667, 0.3333, 0.4089], ["C", 0.8333, 0.6667, 0.4089], ["C", 0.8333, 0.1667, 0.4089], ["Si", 1.0, 0.5, 0.3686], ["Si", 0.1667, 0.8333, 0.3686], ["Si", 0.0, 0.0, 0.3686], ["Si", 0.1667, 0.3333, 0.3686], ["Si", 0.3333, 0.6667, 0.3686], ["Si", 0.3333, 0.1667, 0.3686], ["Si", 0.5, 0.5, 0.3686], ["Si", 0.6667, 0.8333, 0.3686], ["Si", 0.5, 1.0, 0.3686], ["Si", 0.6667, 0.3333, 0.3686], ["Si", 0.8333, 0.6667, 0.3686], ["Si", 0.8333, 0.1667, 0.3686], ["C", 0.1667, 0.6667, 0.3552], ["C", 0.3333, 0.0, 0.3552], ["C", 0.1667, 0.1667, 0.3552], ["C", 0.3333, 0.5, 0.3552], ["C", 0.5, 0.8333, 0.3552], ["C", 0.5, 0.3333, 0.3552], ["C", 0.6667, 0.6667, 0.3552], ["C", 0.8333, 0.0, 0.3552], ["C", 0.6667, 0.1667, 0.3552], ["C", 0.8333, 0.5, 0.3552], ["C", 0.0, 0.8333, 0.3552], ["C", 0.0, 0.3333, 0.3552], ["H", 0.1667, 0.6667, 0.3325], ["H", 0.3333, 0.0, 0.3325], ["H", 0.1667, 0.1667, 0.3325], ["H", 0.3333, 0.5, 0.3325], ["H", 0.5, 0.8333, 0.3325], ["H", 0.5, 0.3333, 0.3325], ["H", 0.6667, 0.6667, 0.3325], ["H", 0.8333, 0.0, 0.3325], ["H", 0.6667, 0.1667, 0.3325], ["H", 0.8333, 0.5, 0.3325], ["H", 0.0, 0.8333, 0.3325], ["H", 0.0, 0.3333, 0.3325], ["Si", 0.9915, 0.4947, 0.9999], ["Si", 0.1687, 0.8373, 0.9979], ["Si", 0.0037, 0.0066, 0.9998], ["Si", 0.1669, 0.3319, 0.0011], ["Si", 0.3338, 0.6667, 0.0017], ["Si", 0.3299, 0.1694, 0.0003], ["Si", 0.5119, 0.5021, 0.9978], ["Si", 0.6624, 0.8328, 0.0008], ["Si", 0.5012, 0.997, 0.0006], ["Si", 0.6623, 0.3247, 0.0008], ["Si", 0.8325, 0.6669, 0.0006], ["Si", 0.8319, 0.1699, 0.9972], ["C", 0.1634, 0.6662, 0.0115], ["C", 0.3345, 0.0019, 0.012], ["C", 0.1663, 0.1673, 0.0153], ["C", 0.3384, 0.5, 0.0117], ["C", 0.4982, 0.8321, 0.0153], ["C", 0.4988, 0.3328, 0.013], ["C", 0.6676, 0.6692, 0.0135], ["C", 0.8326, 0.0012, 0.0113], ["C", 0.6661, 0.1615, 0.0141], ["C", 0.8284, 0.4981, 0.0139], ["C", 0.0019, 0.8359, 0.0119], ["C", 0.9998, 0.3327, 0.013], ["Si", 0.1656, 0.6668, 0.053], ["Si", 0.3336, 0.0004, 0.0532], ["Si", 0.1665, 0.1667, 0.0544], ["Si", 0.3349, 0.4999, 0.0531], ["Si", 0.5, 0.8335, 0.0545], ["Si", 0.4996, 0.3336, 0.0534], ["Si", 0.6663, 0.6667, 0.0536], ["Si", 0.8333, 0.0008, 0.0528], ["Si", 0.6668, 0.1655, 0.0537], ["Si", 0.8323, 0.4995, 0.0536], ["Si", 0.0008, 0.834, 0.053], ["Si", 0.9993, 0.3327, 0.0533], ["C", 0.1667, 0.5, 0.0668], ["C", 0.3333, 0.8333, 0.0668], ["C", 0.1667, 1.0, 0.0668], ["C", 0.3333, 0.3333, 0.0668], ["C", 0.5, 0.6667, 0.0668], ["C", 0.5, 0.1667, 0.0668], ["C", 0.6667, 0.5, 0.0668], ["C", 0.8333, 0.8333, 0.0668], ["C", 0.6667, 1.0, 0.0668], ["C", 0.8333, 0.3333, 0.0668], ["C", 0.0, 0.6667, 0.0668], ["C", 0.0, 0.1667, 0.0668], ["Si", 0.1667, 0.5, 0.1071], ["Si", 0.3333, 0.8333, 0.1071], ["Si", 0.1667, 1.0, 0.1071], ["Si", 0.3333, 0.3333, 0.1071], ["Si", 0.5, 0.6667, 0.1071], ["Si", 0.5, 0.1667, 0.1071], ["Si", 0.6667, 0.5, 0.1071], ["Si", 0.8333, 0.8333, 0.1071], ["Si", 0.6667, 1.0, 0.1071], ["Si", 0.8333, 0.3333, 0.1071], ["Si", 0.0, 0.6667, 0.1071], ["Si", 0.0, 0.1667, 0.1071], ["C", 0.1667, 0.6667, 0.1205], ["C", 0.3333, 0.0, 0.1205], ["C", 0.1667, 0.1667, 0.1205], ["C", 0.3333, 0.5, 0.1205], ["C", 0.5, 0.8333, 0.1205], ["C", 0.5, 0.3333, 0.1205], ["C", 0.6667, 0.6667, 0.1205], ["C", 0.8333, 0.0, 0.1205], ["C", 0.6667, 0.1667, 0.1205], ["C", 0.8333, 0.5, 0.1205], ["C", 0.0, 0.8333, 0.1205], ["C", 0.0, 0.3333, 0.1205], ["Si", 0.1667, 0.6667, 0.1607], ["Si", 0.3333, 0.0, 0.1607], ["Si", 0.1667, 0.1667, 0.1607], ["Si", 0.3333, 0.5, 0.1607], ["Si", 0.5, 0.8333, 0.1607], ["Si", 0.5, 0.3333, 0.1607], ["Si", 0.6667, 0.6667, 0.1607], ["Si", 0.8333, 0.0, 0.1607], ["Si", 0.6667, 0.1667, 0.1607], ["Si", 0.8333, 0.5, 0.1607], ["Si", 0.0, 0.8333, 0.1607], ["Si", 0.0, 0.3333, 0.1607], ["C", 1.0, 0.5, 0.1739], ["C", 0.1667, 0.8333, 0.1739], ["C", 0.0, 0.0, 0.1739], ["C", 0.1667, 0.3333, 0.1739], ["C", 0.3333, 0.6667, 0.1739], ["C", 0.3333, 0.1667, 0.1739], ["C", 0.5, 0.5, 0.1739], ["C", 0.6667, 0.8333, 0.1739], ["C", 0.5, 1.0, 0.1739], ["C", 0.6667, 0.3333, 0.1739], ["C", 0.8333, 0.6667, 0.1739], ["C", 0.8333, 0.1667, 0.1739], ["Si", 1.0, 0.5, 0.2142], ["Si", 0.1667, 0.8333, 0.2142], ["Si", 0.0, 0.0, 0.2142], ["Si", 0.1667, 0.3333, 0.2142], ["Si", 0.3333, 0.6667, 0.2142], ["Si", 0.3333, 0.1667, 0.2142], ["Si", 0.5, 0.5, 0.2142], ["Si", 0.6667, 0.8333, 0.2142], ["Si", 0.5, 1.0, 0.2142], ["Si", 0.6667, 0.3333, 0.2142], ["Si", 0.8333, 0.6667, 0.2142], ["Si", 0.8333, 0.1667, 0.2142], ["C", 0.1667, 0.6667, 0.2276], ["C", 0.3333, 0.0, 0.2276], ["C", 0.1667, 0.1667, 0.2276], ["C", 0.3333, 0.5, 0.2276], ["C", 0.5, 0.8333, 0.2276], ["C", 0.5, 0.3333, 0.2276], ["C", 0.6667, 0.6667, 0.2276], ["C", 0.8333, 0.0, 0.2276], ["C", 0.6667, 0.1667, 0.2276], ["C", 0.8333, 0.5, 0.2276], ["C", 0.0, 0.8333, 0.2276], ["C", 0.0, 0.3333, 0.2276], ["H", 0.1667, 0.6667, 0.2504], ["H", 0.3333, 0.0, 0.2504], ["H", 0.1667, 0.1667, 0.2504], ["H", 0.3333, 0.5, 0.2504], ["H", 0.5, 0.8333, 0.2504], ["H", 0.5, 0.3333, 0.2504], ["H", 0.6667, 0.6667, 0.2504], ["H", 0.8333, 0.0, 0.2504], ["H", 0.6667, 0.1667, 0.2504], ["H", 0.8333, 0.5, 0.2504], ["H", 0.0, 0.8333, 0.2504], ["H", 0.0, 0.3333, 0.2504], ["P", 0.0086, 0.5832, 0.8998], ["Ti", 0.9589, 0.8722, 0.7693], ["O", 0.6286, 0.8252, 0.9656], ["Ti", 0.6968, 0.4992, 0.6389], ["O", 0.6047, 0.1583, 0.6624], ["O", 0.7351, 0.7869, 0.8574], ["O", 0.014, 0.3332, 0.6578], ["O", 0.1902, 0.4681, 0.8269], ["O", 0.526, 0.6782, 0.6614], ["O", 0.1438, 0.7214, 0.7523], ["O", 0.5082, 0.888, 0.6571], ["O", 0.5261, 0.8833, 0.81], ["O", 0.3473, 0.5758, 0.8713], ["O", 0.6857, 0.5921, 0.6751], ["O", 0.2352, 0.5562, 0.7325], ["O", 0.3761, 0.6868, 0.6196], ["P", 0.3424, 0.2521, 0.8243], ["O", 0.837, 0.2234, 0.6187], ["O", 0.8934, 0.2291, 0.7887], ["O", 0.5524, 0.8596, 0.8735], ["P", 0.1929, 0.8272, 0.6723], ["O", 0.4753, 0.5642, 0.828], ["O", 0.814, 0.4395, 0.7941], ["O", 0.1517, 0.6271, 0.8843], ["Ti", 0.8128, 0.3419, 0.9428], ["O", 0.9802, 0.5867, 0.8292], ["O", 0.186, 0.8615, 0.963], ["O", 0.7738, 0.0452, 0.8512], ["O", 0.3374, 0.8669, 0.8534], ["O", 0.3435, 0.2737, 0.747], ["Ti", 0.3535, 0.7738, 0.8849], ["O", 0.7496, 0.8534, 0.692], ["Ti", 0.9056, 0.8252, 0.8867], ["O", 0.3099, 0.1598, 0.6173], ["P", 0.6357, 0.6922, 0.6872], ["O", 0.9565, 0.4706, 0.9662], ["O", 0.4727, 0.801, 0.922], ["O", 0.0804, 0.8749, 0.6669], ["O", 0.0321, 0.0429, 0.9653], ["O", 0.8328, 0.4199, 0.6544], ["P", 0.9228, 0.1308, 0.7702], ["O", 0.9194, 0.6392, 0.8859], ["O", 0.5968, 0.4855, 0.8678], ["O", 0.1762, 0.1904, 0.9204], ["O", 0.5524, 0.6599, 0.715], ["O", 0.1704, 0.3141, 0.9662], ["O", 0.0653, 0.6648, 0.9299], ["P", 0.3172, 0.4912, 0.8445], ["O", 0.3548, 0.6882, 0.9667], ["O", 0.0831, 0.4985, 0.7785], ["O", 0.8252, 0.671, 0.9661], ["O", 0.0877, 0.2229, 0.7591], ["O", 0.6461, 0.838, 0.6188], ["O", 0.8301, 0.6472, 0.6175], ["Ti", 0.6855, 0.8588, 0.7328], ["O", 0.7316, 0.5958, 0.8207], ["O", 0.3038, 0.1748, 0.9657], ["P", 0.6995, 0.5812, 0.9429], ["O", 0.2864, 0.4405, 0.6638], ["P", 0.8666, 0.5838, 0.8091], ["O", 0.0133, 0.4893, 0.6165], ["O", 0.6551, 0.3445, 0.6154], ["O", 0.4841, 0.0123, 0.6167], ["O", 0.5547, 0.5112, 0.9634], ["O", 0.1564, 0.3265, 0.617], ["O", 0.0081, 0.8319, 0.7338], ["O", 0.6071, 0.1394, 0.839], ["O", 0.9926, 0.994, 0.6162], ["O", 0.124, 0.167, 0.6585], ["O", 0.0483, 0.8856, 0.9211], ["O", 0.1536, 0.0319, 0.7704], ["O", 0.8269, 0.1883, 0.9631], ["P", 0.9169, 0.3665, 0.6382], ["O", 0.2569, 0.26, 0.7984], ["P", 0.5862, 0.5094, 0.8379], ["O", 0.8095, 0.9476, 0.8974], ["O", 0.2124, 0.8392, 0.7059], ["P", 0.1964, 0.6058, 0.7579], ["P", 0.2202, 0.1952, 0.7655], ["O", 0.027, 0.919, 0.8632], ["P", 0.511, 0.7689, 0.6384], ["O", 0.9681, 0.6012, 0.7094], ["P", 0.1597, 0.3209, 0.6509], ["P", 0.068, 0.7341, 0.7241], ["Ti", 0.9753, 0.4109, 0.8112], ["P", 0.7131, 0.9027, 0.8713], ["O", 0.5438, 0.8824, 0.7543], ["O", 0.3379, 0.9825, 0.6622], ["O", 0.6524, 0.2921, 0.9675], ["Ti", 0.4354, 0.9951, 0.8263], ["O", 0.4961, 0.962, 0.9653], ["O", 0.6981, 0.6808, 0.9216], ["O", 0.3247, 0.1067, 0.8296], ["O", 0.1903, 0.7025, 0.6593], ["O", 0.5418, 0.508, 0.6191], ["O", 0.8284, 0.0666, 0.7436], ["P", 0.4905, 0.8216, 0.9528], ["P", 0.4918, 0.0269, 0.6497], ["O", 0.7333, 0.4692, 0.9312], ["O", 0.7167, 0.1876, 0.8884], ["P", 0.7432, 0.174, 0.8583], ["O", 0.2966, 0.3257, 0.8483], ["O", 0.9332, 0.4253, 0.909], ["Ti", 0.145, 0.0194, 0.6378], ["O", 0.2854, 0.8816, 0.9123], ["O", 0.3881, 0.9615, 0.7847], ["O", 0.1619, 0.8732, 0.616], ["O", 0.7672, 0.7942, 0.7549], ["O", 0.9391, 0.7235, 0.7913], ["P", 0.1496, 0.835, 0.9301], ["O", 0.3272, 0.6986, 0.7798], ["P", 0.1694, 0.1792, 0.9509], ["O", 0.8722, 0.3037, 0.8431], ["O", 0.9163, 0.0068, 0.788], ["O", 0.509, 0.3601, 0.8192], ["P", 0.4531, 0.8615, 0.781]]}, "structure_after_r2scan": {"lattice_angstrom": [[9.228, 5.328, 0.0], [-9.228, 5.328, 0.0], [0.0, 0.0, 47.019]], "sites_fractional": [["Si", 0.0024, 0.5, 0.5818], ["Si", 0.1657, 0.8411, 0.5832], ["Si", 0.9974, 0.9993, 0.582], ["Si", 0.166, 0.3315, 0.5827], ["Si", 0.3392, 0.6685, 0.5834], ["Si", 0.3298, 0.1666, 0.5831], ["Si", 0.5062, 0.4987, 0.5843], ["Si", 0.6659, 0.8354, 0.5822], ["Si", 0.4964, 0.0031, 0.5821], ["Si", 0.6618, 0.3325, 0.581], ["Si", 0.8349, 0.6654, 0.5826], ["Si", 0.8343, 0.1779, 0.5835], ["C", 0.1705, 0.6708, 0.5717], ["C", 0.3333, 0.0025, 0.5688], ["C", 0.1643, 0.1663, 0.5689], ["C", 0.3361, 0.5003, 0.5712], ["C", 0.5, 0.8361, 0.5696], ["C", 0.4962, 0.3323, 0.5687], ["C", 0.6683, 0.6696, 0.57], ["C", 0.8311, 0.0052, 0.5711], ["C", 0.665, 0.1665, 0.5694], ["C", 0.8344, 0.499, 0.5689], ["C", 0.9969, 0.8323, 0.5687], ["C", 0.0022, 0.3348, 0.5687], ["Si", 0.1678, 0.6677, 0.53], ["Si", 0.3333, 0.0008, 0.5292], ["Si", 0.1665, 0.1666, 0.5293], ["Si", 0.3341, 0.4997, 0.53], ["Si", 0.4996, 0.8337, 0.5292], ["Si", 0.4985, 0.3329, 0.5292], ["Si", 0.667, 0.667, 0.5296], ["Si", 0.8329, 0.0013, 0.5297], ["Si", 0.6662, 0.1664, 0.5292], ["Si", 0.8336, 0.4999, 0.5291], ["Si", 0.9993, 0.8329, 0.5292], ["Si", 0.0, 0.3329, 0.529], ["C", 0.1667, 0.5, 0.516], ["C", 0.3333, 0.8333, 0.516], ["C", 0.1667, 1.0, 0.516], ["C", 0.3333, 0.3333, 0.516], ["C", 0.5, 0.6667, 0.516], ["C", 0.5, 0.1667, 0.516], ["C", 0.6667, 0.5, 0.516], ["C", 0.8333, 0.8333, 0.516], ["C", 0.6667, 1.0, 0.516], ["C", 0.8333, 0.3333, 0.516], ["C", 0.0, 0.6667, 0.516], ["C", 0.0, 0.1667, 0.516], ["Si", 0.1667, 0.5, 0.4757], ["Si", 0.3333, 0.8333, 0.4757], ["Si", 0.1667, 1.0, 0.4757], ["Si", 0.3333, 0.3333, 0.4757], ["Si", 0.5, 0.6667, 0.4757], ["Si", 0.5, 0.1667, 0.4757], ["Si", 0.6667, 0.5, 0.4757], ["Si", 0.8333, 0.8333, 0.4757], ["Si", 0.6667, 1.0, 0.4757], ["Si", 0.8333, 0.3333, 0.4757], ["Si", 0.0, 0.6667, 0.4757], ["Si", 0.0, 0.1667, 0.4757], ["C", 0.1667, 0.6667, 0.4623], ["C", 0.3333, 0.0, 0.4623], ["C", 0.1667, 0.1667, 0.4623], ["C", 0.3333, 0.5, 0.4623], ["C", 0.5, 0.8333, 0.4623], ["C", 0.5, 0.3333, 0.4623], ["C", 0.6667, 0.6667, 0.4623], ["C", 0.8333, 0.0, 0.4623], ["C", 0.6667, 0.1667, 0.4623], ["C", 0.8333, 0.5, 0.4623], ["C", 0.0, 0.8333, 0.4623], ["C", 0.0, 0.3333, 0.4623], ["Si", 0.1667, 0.6667, 0.4222], ["Si", 0.3333, 0.0, 0.4222], ["Si", 0.1667, 0.1667, 0.4222], ["Si", 0.3333, 0.5, 0.4222], ["Si", 0.5, 0.8333, 0.4222], ["Si", 0.5, 0.3333, 0.4222], ["Si", 0.6667, 0.6667, 0.4222], ["Si", 0.8333, 0.0, 0.4222], ["Si", 0.6667, 0.1667, 0.4222], ["Si", 0.8333, 0.5, 0.4222], ["Si", 0.0, 0.8333, 0.4222], ["Si", 0.0, 0.3333, 0.4222], ["C", 1.0, 0.5, 0.4089], ["C", 0.1667, 0.8333, 0.4089], ["C", 0.0, 0.0, 0.4089], ["C", 0.1667, 0.3333, 0.4089], ["C", 0.3333, 0.6667, 0.4089], ["C", 0.3333, 0.1667, 0.4089], ["C", 0.5, 0.5, 0.4089], ["C", 0.6667, 0.8333, 0.4089], ["C", 0.5, 1.0, 0.4089], ["C", 0.6667, 0.3333, 0.4089], ["C", 0.8333, 0.6667, 0.4089], ["C", 0.8333, 0.1667, 0.4089], ["Si", 1.0, 0.5, 0.3686], ["Si", 0.1667, 0.8333, 0.3686], ["Si", 0.0, 0.0, 0.3686], ["Si", 0.1667, 0.3333, 0.3686], ["Si", 0.3333, 0.6667, 0.3686], ["Si", 0.3333, 0.1667, 0.3686], ["Si", 0.5, 0.5, 0.3686], ["Si", 0.6667, 0.8333, 0.3686], ["Si", 0.5, 1.0, 0.3686], ["Si", 0.6667, 0.3333, 0.3686], ["Si", 0.8333, 0.6667, 0.3686], ["Si", 0.8333, 0.1667, 0.3686], ["C", 0.1667, 0.6667, 0.3552], ["C", 0.3333, 0.0, 0.3552], ["C", 0.1667, 0.1667, 0.3552], ["C", 0.3333, 0.5, 0.3552], ["C", 0.5, 0.8333, 0.3552], ["C", 0.5, 0.3333, 0.3552], ["C", 0.6667, 0.6667, 0.3552], ["C", 0.8333, 0.0, 0.3552], ["C", 0.6667, 0.1667, 0.3552], ["C", 0.8333, 0.5, 0.3552], ["C", 0.0, 0.8333, 0.3552], ["C", 0.0, 0.3333, 0.3552], ["H", 0.1667, 0.6667, 0.3325], ["H", 0.3333, 0.0, 0.3325], ["H", 0.1667, 0.1667, 0.3325], ["H", 0.3333, 0.5, 0.3325], ["H", 0.5, 0.8333, 0.3325], ["H", 0.5, 0.3333, 0.3325], ["H", 0.6667, 0.6667, 0.3325], ["H", 0.8333, 0.0, 0.3325], ["H", 0.6667, 0.1667, 0.3325], ["H", 0.8333, 0.5, 0.3325], ["H", 0.0, 0.8333, 0.3325], ["H", 0.0, 0.3333, 0.3325], ["Si", 0.9929, 0.4941, 0.0004], ["Si", 0.1686, 0.8352, 0.9984], ["Si", 0.0041, 0.0048, 1.0], ["Si", 0.1669, 0.3305, 0.0008], ["Si", 0.3365, 0.6676, 0.0008], ["Si", 0.3304, 0.1681, 0.0005], ["Si", 0.5115, 0.4992, 0.9984], ["Si", 0.6652, 0.833, 0.0017], ["Si", 0.5026, 0.9984, 0.0015], ["Si", 0.6629, 0.3244, 0.0011], ["Si", 0.8323, 0.6663, 0.0002], ["Si", 0.8328, 0.1686, 0.9982], ["C", 0.1655, 0.6654, 0.0114], ["C", 0.3344, 0.0007, 0.0122], ["C", 0.1668, 0.1667, 0.0153], ["C", 0.3384, 0.4997, 0.0112], ["C", 0.4993, 0.8319, 0.0154], ["C", 0.4988, 0.3307, 0.0134], ["C", 0.6678, 0.668, 0.0137], ["C", 0.8343, 0.0007, 0.0119], ["C", 0.6672, 0.1619, 0.0146], ["C", 0.8295, 0.4985, 0.0139], ["C", 0.0019, 0.8343, 0.0119], ["C", 0.0012, 0.3323, 0.0133], ["Si", 0.1662, 0.6665, 0.0529], ["Si", 0.3335, 0.0004, 0.0532], ["Si", 0.1665, 0.1666, 0.0542], ["Si", 0.3348, 0.4998, 0.0528], ["Si", 0.5, 0.8332, 0.0545], ["Si", 0.4995, 0.3329, 0.0535], ["Si", 0.6664, 0.6664, 0.0536], ["Si", 0.8337, 0.0007, 0.053], ["Si", 0.667, 0.1655, 0.0539], ["Si", 0.8323, 0.4996, 0.0536], ["Si", 0.0005, 0.8336, 0.0529], ["Si", 0.9997, 0.3325, 0.0533], ["C", 0.1667, 0.5, 0.0668], ["C", 0.3333, 0.8333, 0.0668], ["C", 0.1667, 1.0, 0.0668], ["C", 0.3333, 0.3333, 0.0668], ["C", 0.5, 0.6667, 0.0668], ["C", 0.5, 0.1667, 0.0668], ["C", 0.6667, 0.5, 0.0668], ["C", 0.8333, 0.8333, 0.0668], ["C", 0.6667, 1.0, 0.0668], ["C", 0.8333, 0.3333, 0.0668], ["C", 0.0, 0.6667, 0.0668], ["C", 0.0, 0.1667, 0.0668], ["Si", 0.1667, 0.5, 0.1071], ["Si", 0.3333, 0.8333, 0.1071], ["Si", 0.1667, 1.0, 0.1071], ["Si", 0.3333, 0.3333, 0.1071], ["Si", 0.5, 0.6667, 0.1071], ["Si", 0.5, 0.1667, 0.1071], ["Si", 0.6667, 0.5, 0.1071], ["Si", 0.8333, 0.8333, 0.1071], ["Si", 0.6667, 1.0, 0.1071], ["Si", 0.8333, 0.3333, 0.1071], ["Si", 0.0, 0.6667, 0.1071], ["Si", 0.0, 0.1667, 0.1071], ["C", 0.1667, 0.6667, 0.1205], ["C", 0.3333, 0.0, 0.1205], ["C", 0.1667, 0.1667, 0.1205], ["C", 0.3333, 0.5, 0.1205], ["C", 0.5, 0.8333, 0.1205], ["C", 0.5, 0.3333, 0.1205], ["C", 0.6667, 0.6667, 0.1205], ["C", 0.8333, 0.0, 0.1205], ["C", 0.6667, 0.1667, 0.1205], ["C", 0.8333, 0.5, 0.1205], ["C", 0.0, 0.8333, 0.1205], ["C", 0.0, 0.3333, 0.1205], ["Si", 0.1667, 0.6667, 0.1607], ["Si", 0.3333, 0.0, 0.1607], ["Si", 0.1667, 0.1667, 0.1607], ["Si", 0.3333, 0.5, 0.1607], ["Si", 0.5, 0.8333, 0.1607], ["Si", 0.5, 0.3333, 0.1607], ["Si", 0.6667, 0.6667, 0.1607], ["Si", 0.8333, 0.0, 0.1607], ["Si", 0.6667, 0.1667, 0.1607], ["Si", 0.8333, 0.5, 0.1607], ["Si", 0.0, 0.8333, 0.1607], ["Si", 0.0, 0.3333, 0.1607], ["C", 1.0, 0.5, 0.1739], ["C", 0.1667, 0.8333, 0.1739], ["C", 0.0, 0.0, 0.1739], ["C", 0.1667, 0.3333, 0.1739], ["C", 0.3333, 0.6667, 0.1739], ["C", 0.3333, 0.1667, 0.1739], ["C", 0.5, 0.5, 0.1739], ["C", 0.6667, 0.8333, 0.1739], ["C", 0.5, 1.0, 0.1739], ["C", 0.6667, 0.3333, 0.1739], ["C", 0.8333, 0.6667, 0.1739], ["C", 0.8333, 0.1667, 0.1739], ["Si", 1.0, 0.5, 0.2142], ["Si", 0.1667, 0.8333, 0.2142], ["Si", 0.0, 0.0, 0.2142], ["Si", 0.1667, 0.3333, 0.2142], ["Si", 0.3333, 0.6667, 0.2142], ["Si", 0.3333, 0.1667, 0.2142], ["Si", 0.5, 0.5, 0.2142], ["Si", 0.6667, 0.8333, 0.2142], ["Si", 0.5, 1.0, 0.2142], ["Si", 0.6667, 0.3333, 0.2142], ["Si", 0.8333, 0.6667, 0.2142], ["Si", 0.8333, 0.1667, 0.2142], ["C", 0.1667, 0.6667, 0.2276], ["C", 0.3333, 0.0, 0.2276], ["C", 0.1667, 0.1667, 0.2276], ["C", 0.3333, 0.5, 0.2276], ["C", 0.5, 0.8333, 0.2276], ["C", 0.5, 0.3333, 0.2276], ["C", 0.6667, 0.6667, 0.2276], ["C", 0.8333, 0.0, 0.2276], ["C", 0.6667, 0.1667, 0.2276], ["C", 0.8333, 0.5, 0.2276], ["C", 0.0, 0.8333, 0.2276], ["C", 0.0, 0.3333, 0.2276], ["H", 0.1667, 0.6667, 0.2504], ["H", 0.3333, 0.0, 0.2504], ["H", 0.1667, 0.1667, 0.2504], ["H", 0.3333, 0.5, 0.2504], ["H", 0.5, 0.8333, 0.2504], ["H", 0.5, 0.3333, 0.2504], ["H", 0.6667, 0.6667, 0.2504], ["H", 0.8333, 0.0, 0.2504], ["H", 0.6667, 0.1667, 0.2504], ["H", 0.8333, 0.5, 0.2504], ["H", 0.0, 0.8333, 0.2504], ["H", 0.0, 0.3333, 0.2504], ["P", 0.0268, 0.5675, 0.9008], ["Ti", 0.9495, 0.7907, 0.7663], ["O", 0.6384, 0.8316, 0.9665], ["Ti", 0.6937, 0.489, 0.6375], ["O", 0.6151, 0.1447, 0.6626], ["O", 0.7468, 0.7363, 0.857], ["O", 0.0105, 0.3268, 0.6576], ["O", 0.1809, 0.3941, 0.8244], ["O", 0.5336, 0.6654, 0.6594], ["O", 0.1815, 0.6692, 0.7477], ["O", 0.5087, 0.8727, 0.6575], ["O", 0.5248, 0.8301, 0.8113], ["O", 0.3099, 0.4632, 0.8729], ["O", 0.6758, 0.5604, 0.6747], ["O", 0.2526, 0.471, 0.7395], ["O", 0.3791, 0.6785, 0.6192], ["P", 0.3246, 0.1729, 0.8202], ["O", 0.8364, 0.2191, 0.6183], ["O", 0.9132, 0.1695, 0.7886], ["O", 0.538, 0.7631, 0.8752], ["P", 0.1954, 0.8203, 0.6713], ["O", 0.4612, 0.4873, 0.8291], ["O", 0.8064, 0.3646, 0.7938], ["O", 0.1785, 0.604, 0.8892], ["Ti", 0.8158, 0.3385, 0.9443], ["O", 0.9654, 0.5142, 0.8298], ["O", 0.1831, 0.8537, 0.9634], ["O", 0.7385, 0.9697, 0.8494], ["O", 0.359, 0.846, 0.8575], ["O", 0.3436, 0.1989, 0.7438], ["Ti", 0.3682, 0.762, 0.8895], ["O", 0.7477, 0.8189, 0.693], ["Ti", 0.9293, 0.8121, 0.8838], ["O", 0.3106, 0.1582, 0.6175], ["P", 0.6283, 0.663, 0.6862], ["O", 0.9591, 0.4687, 0.9668], ["O", 0.5064, 0.8327, 0.9224], ["O", 0.092, 0.881, 0.6682], ["O", 0.0321, 0.0375, 0.9655], ["O", 0.8292, 0.4135, 0.6539], ["P", 0.9281, 0.0661, 0.769], ["O", 0.9532, 0.6309, 0.8837], ["O", 0.5822, 0.3884, 0.8645], ["O", 0.1718, 0.1798, 0.9204], ["O", 0.537, 0.6232, 0.7128], ["O", 0.1683, 0.3092, 0.9659], ["O", 0.0713, 0.6521, 0.9306], ["P", 0.2982, 0.4047, 0.8446], ["O", 0.3654, 0.6967, 0.9656], ["O", 0.0744, 0.452, 0.7784], ["O", 0.8222, 0.671, 0.9656], ["O", 0.0841, 0.1483, 0.754], ["O", 0.6488, 0.8345, 0.6183], ["O", 0.8287, 0.6417, 0.6174], ["Ti", 0.6794, 0.8086, 0.7338], ["O", 0.7144, 0.5175, 0.8186], ["O", 0.3039, 0.1725, 0.9658], ["P", 0.695, 0.5727, 0.9431], ["O", 0.2832, 0.4436, 0.664], ["P", 0.8538, 0.5075, 0.8086], ["O", 0.0113, 0.4845, 0.6165], ["O", 0.6498, 0.3318, 0.6151], ["O", 0.4834, 0.0005, 0.6174], ["O", 0.5545, 0.4996, 0.9645], ["O", 0.1576, 0.3259, 0.6172], ["O", 0.9826, 0.7139, 0.7334], ["O", 0.6137, 0.1028, 0.8361], ["O", 0.9926, 0.9939, 0.6164], ["O", 0.1279, 0.1684, 0.6588], ["O", 0.0534, 0.8717, 0.9201], ["O", 0.1427, 0.9506, 0.7617], ["O", 0.8279, 0.1856, 0.9639], ["P", 0.9146, 0.3609, 0.6379], ["O", 0.2352, 0.1665, 0.7939], ["P", 0.5685, 0.4255, 0.8356], ["O", 0.8104, 0.9075, 0.8951], ["O", 0.2075, 0.804, 0.7045], ["P", 0.2064, 0.5413, 0.7598], ["P", 0.2134, 0.1164, 0.7603], ["O", 0.0475, 0.9154, 0.8607], ["P", 0.5141, 0.759, 0.6378], ["O", 0.0159, 0.5281, 0.7056], ["P", 0.1594, 0.3206, 0.6512], ["P", 0.0844, 0.6625, 0.7215], ["Ti", 0.9807, 0.3471, 0.8116], ["P", 0.7032, 0.837, 0.871], ["O", 0.535, 0.8207, 0.7558], ["O", 0.3469, 0.974, 0.6639], ["O", 0.655, 0.2928, 0.9678], ["Ti", 0.4423, 0.9492, 0.8261], ["O", 0.5041, 0.9699, 0.9662], ["O", 0.673, 0.6578, 0.9215], ["O", 0.3137, 0.0321, 0.8273], ["O", 0.1857, 0.6998, 0.6551], ["O", 0.5408, 0.501, 0.6181], ["O", 0.8195, 0.0071, 0.7443], ["P", 0.5047, 0.8339, 0.9536], ["P", 0.4974, 0.0151, 0.6504], ["O", 0.7433, 0.4703, 0.9315], ["O", 0.7104, 0.1322, 0.8866], ["P", 0.7381, 0.1152, 0.8568], ["O", 0.2729, 0.2377, 0.8441], ["O", 0.9377, 0.4099, 0.9096], ["Ti", 0.1457, 0.0195, 0.6378], ["O", 0.292, 0.8679, 0.9142], ["O", 0.3818, 0.9002, 0.7853], ["O", 0.1609, 0.8743, 0.6162], ["O", 0.7615, 0.7315, 0.7528], ["O", 0.9282, 0.6494, 0.7911], ["P", 0.153, 0.8222, 0.9307], ["O", 0.3266, 0.637, 0.7835], ["P", 0.1684, 0.1742, 0.951], ["O", 0.8795, 0.2341, 0.8429], ["O", 0.9226, 0.9393, 0.7854], ["O", 0.4884, 0.2858, 0.8141], ["P", 0.4472, 0.8009, 0.7827]]}, "definitions": "The barrier for holes is the channel's valence edge less the insulator's, and that for electrons is the insulator's conduction edge less the channel's. By our own rule, the glass's valence edge passes over one filled level for every 20 anions, which in oxides usually puts it 0.2 to 0.7 eV under the highest, and with nitrogen can put it further. Its conduction edge passes over up to as many empty levels that are spread over fewer than ten atoms.", "run_times": ["r²SCAN and HSE06 on the channel's crystal (8 atoms): 8 s on 16 vCPUs (Intel Xeon).", "melt, quench and vibrations of the glass with PET-MAD, 6 runs (107 atoms): 1,302 to 2,799 s each on 4 vCPUs (AMD EPYC, Intel Xeon).", "r²SCAN relaxation of the glass in the DFT code, 6 runs (107 atoms): 359 to 962 s each on 16 vCPUs (AMD EPYC).", "levels of the glass in the DFT code, once with HSE06 and twice with dielectric-dependent PBE0, 6 runs (107 atoms): 219 to 554 s each on 16 vCPUs (AMD EPYC, Intel Xeon).", "melt and quench of the insulator on the channel with PET-MAD, 10 runs (284 atoms): 1,293 to 3,192 s each on 16 vCPUs (AMD EPYC).", "r²SCAN relaxation of the stack in the DFT code, 10 runs (380 atoms): 332 to 825 s each on 16 vCPUs (AMD EPYC, Intel Xeon)."]}